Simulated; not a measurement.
{"formula": "Ti8CN7", "space_group": "Fm-3m", "property": "orbital make-up of the electronic states", "method": {"name": "r²SCAN, with Löwdin's projections of the states", "program": "our DFT code", "known_error": "In our tests on 61 crystals, our DFT code and VASP agreed within 0.05 eV on a centre and 1 point on a share nine times in ten, but another choice of orbitals often changes a share by 10 to 60% of itself, and typically moves a centre by 0.1 eV, or by 0.3 for an early metal's d and 0.7 for a metal's p."}, "notes": ["Our DFT code projects the states on free atoms' orbitals, made orthogonal by Löwdin's method, and our own script averages over energy, so counts and shares are approximate.", "A shell's centre is the mean energy of the middle 80% of its filled states, over all its element's atoms, and its marks are the means around their 10% and 90% points. Its count includes its share of the bonds, so a formally empty shell has one too.", "What a shell has below the lowest energy that is counted, as in the 2s bands of N, O and F, is left out, so its count can be short.", "Energies are from the Fermi level, and states are counted down to −12 eV. A shell may have gaps between its marks, so its centre is a mean and needn't be a level. Weight in a distant band can pull a mark far out, and the centre too.", "Densities of states are of both spins, and are converged to about 5%, except beside narrow peaks and in dips. Those at the Fermi level are averaged over about 0.1 eV, so beside a steep edge they take in its tail.", "The rest of the states lies in shells that aren't named, such as most elements' outer s, or in no orbital, as between the atoms. Most metals' empty p shells aren't projected on, so their neighbours' counts and shares take in part of that weight."], "values": {"filled_shells": {"Ti 3d": {"electrons_per_atom": 2.5, "centre_eV": -4.09, "lower_mark_eV": -6.9, "upper_mark_eV": -0.4}, "C 2p": {"electrons_per_atom": 3.4, "centre_eV": -4.14, "lower_mark_eV": -6.3, "upper_mark_eV": -2.6}, "N 2p": {"electrons_per_atom": 4.2, "centre_eV": -5.44, "lower_mark_eV": -7.0, "upper_mark_eV": -3.5}}, "states_at_the_fermi_level_per_eV_per_atom": 0.38, "mean_states_per_eV_per_atom_in_ranges_from_the_fermi_level": {"−1.5 to 0 eV": 0.25, "−0.3 to 0 eV": 0.35, "0 to 0.3 eV": 0.4, "0 to 1.5 eV": 0.61}, "shares_at_the_fermi_level_percent": {"Ti 3d": 85, "N 2p": 12, "C 2p": 1, "the rest": 2}, "states_at_the_fermi_level_per_eV_per_atom_of_its_element": {"Ti 3d": 0.64, "C 2p": 0.085, "N 2p": 0.1}}, "structure": {"cell": {"a": 8.488}, "sites": [["Ti", "8c", 0.25, 0.25, 0.25], ["Ti", "24e", 0.2475, 0, 0], ["C", "4a", 0, 0, 0], ["N", "4b", 0.5, 0.5, 0.5], ["N", "24d", 0, 0.25, 0.25]], "relaxed_in": "r²SCAN", "starting_structure": "an ordered model of a disordered alloy, made by putting other elements into a structure from the Materials Project or the Crystallography Open Database and relaxing it with the learned potential PET-OMat"}, "ground_state": {"method": "r²SCAN", "program": "our DFT code", "energy_above_hull_meV_per_atom": 1, "magnetic_order": "none"}, "notes_on_the_results": {"notes": ["Within 1.5 eV of the Fermi level the density of states, per eV and atom and averaged over about 0.1 eV, is highest (0.94) at the upper end of that range. Within 1.5 eV of the Fermi level it is lowest (0.12) at the lower end of that range."]}, "run_times": {"this_property": ["Our DFT code, r²SCAN single point with density of states (16 atoms, 7×7×7 k-mesh, 14×14×14 k-mesh for the density of states): 11 s on 16 vCPUs (AMD EPYC)."]}}